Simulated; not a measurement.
{"material": "amorphous Hf₅₂Nb₂₀La₁₄Ti₁₄ oxide", "family": "optical oxide films and glasses", "design": {"base": "Hf", "second": "Nb", "second_percent": 20, "third": "La", "third_percent": 14, "fourth": "Ti", "fourth_percent": 14}, "nominal_atomic_percent": {"Hf": 17.16, "La": 4.62, "Nb": 6.6, "O": 67.0, "Ti": 4.62}, "method": "One cell of this glass, which learned potentials quenched from the melt and DFT then relaxed. One cell's values scatter about the glass's. Springs kept the hot anions from pairing. So fast a quench leaves more disorder than a real glass has, and the composition may really crystallise or unmix. VASP then calculated the cells in r²SCAN+rVV10 at one k-point, without spin. A cell counts as relaxed if no force is over 0.15 eV/Å. A learned potential proposes how the ions follow a strain or a field, and directions in which it slides are pinned. That can leave one cell's modulus a fifth too high. The moduli are Voigt's averages, an upper bound. Neighbours are counted within 1.32 times the cation's usual distance to its three nearest anions, and their means are over the cations. The mean bond length averages each kind of bond's median. The formation energy is from the elements' crystals and molecules, whose runs had their own cutoff and k-meshes, with no correction. The electrons' responses are plain r²SCAN's. The spectrum is of independent electrons on a finer mesh, with the empty bands raised by HSE06's shift. Tauc's line is fitted where α is 30,000 to 200,000 per cm, and no gap is given where it ends well below the cells' lowest transitions. The index is at 633 nm, from ε∞ in a finite field, with that spectrum's dispersion.", "check_against_measurements": {"summary": "Against measurements on dense films and bulk glasses of oxides and oxynitrides, this method's mean error, and its root-mean-square error in a change, were: density 1% low and 5% (45 cases); Young's modulus 18% low and 21% (29 cases); index 1% high and 3% (34 cases); dielectric constant κ 3% low and 37% (76 cases); Tauc gap 13% low and 23% (31 cases, and 1 with no value). Over amorphous materials of all sorts, they were 1% high and 2% for 50 bond lengths, and 1% high and 13% for 53 coordination numbers. No formation energy or thermal conductivity was compared.", "properties": {"density": {"bar": "met", "least_change_taken_as_resolved": "12%"}, "Young's modulus": {"bar": "missed, with an error in a change of 21% (23% among films), against a bar of 11% and 64% for predicting no change", "least_change_taken_as_resolved": "26%"}, "refractive index": {"bar": "missed, with an error in a change of 4.1% among films, against a bar of 3.5% and 19% for predicting no change", "least_change_taken_as_resolved": "7%"}, "dielectric constant κ": {"bar": "missed, with an error in a change of 37% (45% among films), against a bar of 15% and 90% for predicting no change", "least_change_taken_as_resolved": "57%"}, "Tauc gap": {"bar": "missed, with an error in a change of 23%, against a bar of 9% and 39% for predicting no change", "least_change_taken_as_resolved": "26%"}, "mean bond length": {"bar": "missed, with an error in a change of 2.7% among films, against a bar of 2% and 22% for predicting no change", "least_change_taken_as_resolved": "4%"}, "mean coordination number": {"bar": "missed, with an error in a change of 13% (15% among films), against a bar of 10% and 69% for predicting no change", "least_change_taken_as_resolved": "17%"}}}, "atoms_in_the_cell": {"Hf": 17, "La": 4, "Nb": 6, "O": 65, "Ti": 5}, "density_g_per_cm3": 7.314, "youngs_modulus_gpa": 104.395, "mean_coordination": 6.25, "mean_bond_length_angstrom": 2.134, "formation_energy_ev_per_atom": -3.484, "static_dielectric_constant": 22.532, "refractive_index": 2.166, "tauc_gap_ev": 4.326, "bulk_modulus_gpa": 88.815, "shear_modulus_gpa": 40.026, "electronic_dielectric_constant": 4.51, "hse06_gap_between_levels_at_gamma_ev": 4.308, "failures": [], "structure_from_the_learned_potential": {"cubic_cell_side_angstrom": 10.75, "positions_angstrom": {"Hf": [[10.328, 4.267, 5.164], [8.2, 6.857, 6.364], [6.844, 6.015, 3.389], [4.947, 8.191, 0.788], [9.891, 8.116, 3.726], [4.138, 4.244, 3.904], [2.185, 9.84, 6.894], [5.319, 10.748, 5.613], [10.482, 7.997, 8.131], [0.017, 1.532, 7.015], [3.019, 6.149, 9.481], [7.903, 8.733, 10.175], [8.903, 5.356, 0.663], [0.027, 4.73, 8.456], [1.713, 1.153, 4.28], [5.149, 4.925, 0.408], [0.239, 3.015, 1.828]], "La": [[4.058, 1.44, 1.582], [1.449, 6.317, 2.02], [3.784, 3.105, 7.628], [7.954, 2.461, 9.693]], "Nb": [[10.426, 10.531, 9.855], [8.297, 10.135, 6.738], [5.248, 0.089, 9.088], [6.847, 3.384, 5.792], [7.132, 10.275, 2.986], [4.804, 7.148, 6.281]], "O": [[8.936, 9.795, 3.101], [9.181, 4.448, 9.59], [4.359, 4.422, 9.349], [5.247, 10.172, 3.595], [3.672, 8.061, 2.384], [5.994, 9.144, 9.725], [0.769, 10.735, 5.711], [6.991, 1.293, 2.407], [1.222, 9.351, 8.81], [1.844, 1.038, 7.819], [3.28, 2.465, 3.932], [7.012, 0.045, 7.972], [1.911, 2.566, 0.781], [9.944, 3.422, 7.127], [7.943, 7.374, 4.318], [8.695, 0.003, 10.53], [6.995, 4.155, 0.374], [3.619, 9.673, 8.509], [5.945, 1.321, 10.262], [8.343, 4.948, 2.57], [4.166, 10.123, 0.328], [9.89, 7.104, 2.069], [1.219, 8.356, 3.633], [5.221, 6.29, 4.601], [2.97, 5.426, 0.558], [3.285, 10.62, 5.329], [5.326, 8.933, 6.537], [9.055, 2.8, 1.309], [1.302, 0.139, 0.058], [9.687, 6.221, 7.512], [7.924, 6.913, 10.728], [3.191, 8.04, 5.339], [6.749, 9.125, 1.49], [2.726, 7.957, 10.643], [2.65, 5.604, 4.147], [0.456, 4.205, 3.349], [3.506, 1.485, 9.722], [4.769, 0.969, 7.396], [0.996, 6.478, 9.031], [0.375, 1.387, 2.917], [4.911, 6.77, 10.145], [6.318, 4.013, 3.678], [6.322, 1.719, 5.199], [5.763, 6.445, 1.797], [2.643, 10.683, 2.821], [10.013, 8.626, 10.104], [4.982, 3.975, 5.815], [9.985, 10.322, 7.958], [8.28, 8.378, 8.142], [0.847, 2.588, 5.48], [8.192, 4.96, 5.543], [8.73, 2.895, 4.257], [1.171, 5.098, 6.463], [6.866, 3.161, 7.577], [4.468, 3.769, 1.939], [6.404, 6.515, 7.061], [10.624, 6.372, 4.774], [7.26, 10.036, 5.103], [0.113, 4.861, 0.76], [1.729, 3.646, 8.9], [3.523, 6.34, 7.386], [9.387, 8.59, 5.99], [10.518, 1.737, 9.312], [8.937, 1.031, 6.265], [1.158, 8.051, 6.677]], "Ti": [[1.636, 6.574, 5.5], [1.789, 1.992, 9.803], [2.616, 9.628, 10.074], [7.844, 3.053, 2.753], [2.97, 9.08, 3.653]]}}, "structure_relaxed_by_dft": {"cubic_cell_side_angstrom": 10.72, "positions_angstrom": {"Hf": [[10.309, 4.331, 5.12], [8.192, 6.897, 6.346], [6.932, 5.918, 3.493], [5.096, 8.187, 0.903], [9.872, 8.134, 3.695], [4.147, 4.193, 3.922], [2.385, 10.155, 7.066], [5.296, 10.553, 5.611], [10.56, 8.126, 7.976], [10.681, 1.611, 6.943], [2.941, 6.059, 9.504], [7.949, 8.73, 10.13], [8.868, 5.39, 0.659], [0.027, 4.819, 8.421], [1.708, 1.12, 4.244], [5.16, 4.978, 0.499], [0.228, 3.011, 1.782]], "La": [[4.038, 1.438, 1.555], [1.457, 6.29, 2.017], [4.026, 3.131, 7.686], [7.903, 2.521, 9.66]], "Nb": [[10.4, 10.603, 9.837], [8.257, 10.152, 6.741], [5.137, 10.67, 9.072], [6.933, 3.201, 5.717], [7.154, 10.245, 2.988], [4.753, 6.983, 6.263]], "O": [[8.974, 9.868, 3.122], [9.121, 4.51, 9.537], [4.505, 4.425, 9.403], [5.291, 9.949, 3.571], [3.66, 7.986, 2.303], [6.026, 9.102, 9.706], [0.818, 0.086, 5.795], [6.899, 1.277, 2.386], [1.209, 9.562, 8.787], [1.835, 1.296, 7.809], [3.281, 2.396, 3.955], [6.701, 10.69, 7.7], [1.933, 2.583, 0.781], [9.905, 3.514, 7.086], [7.952, 7.411, 4.294], [8.634, 0.057, 10.445], [7.002, 4.134, 0.446], [3.557, 9.455, 8.695], [5.901, 1.271, 10.106], [8.384, 4.874, 2.57], [4.146, 10.004, 0.367], [9.813, 7.112, 2.033], [1.23, 8.34, 3.629], [5.248, 6.113, 4.582], [2.983, 5.324, 0.61], [3.256, 10.393, 5.199], [5.141, 8.789, 6.562], [9.033, 2.719, 1.264], [1.23, 0.121, 0.186], [9.667, 6.317, 7.506], [7.845, 6.896, 10.634], [3.298, 7.744, 5.109], [6.893, 9.114, 1.455], [2.334, 7.825, 10.704], [2.608, 5.471, 4.132], [0.385, 4.233, 3.281], [3.47, 1.436, 9.737], [4.34, 0.662, 7.301], [1.005, 6.552, 8.917], [0.38, 1.391, 2.878], [4.756, 6.84, 10.229], [6.358, 3.888, 3.689], [6.212, 1.594, 5.174], [5.888, 6.436, 1.865], [2.65, 10.625, 2.769], [10.008, 8.661, 9.977], [5.041, 3.881, 5.782], [9.928, 10.405, 7.904], [8.234, 8.481, 8.06], [0.766, 2.612, 5.371], [8.145, 5.009, 5.454], [8.642, 2.827, 4.288], [1.124, 5.146, 6.423], [6.754, 3.056, 7.535], [4.514, 3.736, 1.969], [6.413, 6.503, 7.041], [10.595, 6.422, 4.75], [7.268, 9.94, 5.097], [0.113, 4.854, 0.686], [1.853, 3.872, 8.948], [3.535, 6.15, 7.409], [9.441, 8.626, 5.98], [10.539, 1.833, 9.302], [8.736, 1.203, 6.382], [1.389, 8.179, 6.656]], "Ti": [[1.665, 6.632, 5.463], [1.811, 2.141, 9.741], [2.482, 9.493, 10.252], [7.831, 2.996, 2.708], [2.994, 9.013, 3.617]]}}, "run_times": ["melt and quench on the learned potential PET-MAD-S 1.6 (with VASP's single points, to correct its pressure), 6 runs (97 to 103 atoms): 6,191 to 12,297 s each on 4 vCPUs (AMD EPYC).", "r²SCAN+rVV10 relaxation in VASP, 6 runs (97 to 103 atoms): 416 to 2,575 s each on 16 vCPUs (AMD EPYC, Intel Xeon).", "r²SCAN response to a field in VASP, 4 runs (97 to 103 atoms): 1,528 to 6,321 s each on 16 vCPUs (AMD EPYC, Intel Xeon).", "r²SCAN+rVV10 force constants in VASP, 4 runs (97 to 103 atoms): 929 to 1,795 s each on 16 vCPUs (AMD EPYC, Intel Xeon).", "r²SCAN+rVV10 elastic constants in VASP, 6 runs (97 to 103 atoms): 1,405 to 3,349 s each on 16 vCPUs (AMD EPYC, Intel Xeon).", "HSE06 levels in VASP, 4 runs (97 to 103 atoms): 373 to 429 s each on 16 vCPUs (AMD EPYC, Intel Xeon).", "r²SCAN optical spectrum in VASP, 4 runs (97 to 103 atoms): 687 to 1,454 s each on 16 vCPUs (AMD EPYC, Intel Xeon).", "r²SCAN response to a field in VASP (again, by damped steps, as the Born charges had missed their sum rule) (97 atoms): 2,744 s on 16 vCPUs (Intel Xeon)."]}